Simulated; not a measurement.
{"property": "adsorption energy", "adsorbate": "O3", "adsorbate_name": "ozone", "adsorbate_formula": "O3", "surface": "bare bixbyite In₂O₃(111)", "series": ["Adsorption of oxidants on bare bixbyite In₂O₃(111), changing the oxidant", "Adsorption of O3 on bare oxides, changing the oxide", "Adsorption of O3 on bixbyite In₂O₃(111), changing how the surface is ended"], "definition": "The energy of the slab with one adsorbate, less those of the relaxed clean slab and the free adsorbate, so that a negative one means binding. It has no zero-point, thermal or spin–orbit term.", "method": "Plane-wave PAW DFT, with a dipole correction and Gaussian smearing of 0.01 eV, extrapolated to none. r²SCAN+rVV10 relaxed the slabs at a cutoff of 570 eV with the Γ point. rev-vdW-DF2, RPBE-D3, HSE06-D3 and ωB97M-V are self-consistent single points on those structures, at 510 eV (570 for ωB97M-V). D3 is the dftd3 library's, with zero damping for RPBE and Becke–Johnson damping for HSE06. The free adsorbate is in a box, at Γ. The DFT code's cutoffs are the middle of a smooth edge, and its single points have its search for lower electronic states. Its runs with the adsorbate are spin-polarised, with a free moment.", "slab": "The slab was cut from the bulk crystal, with 3 trilayers, of which the lowest is held. Its back is bare and relaxed. Its cell has 72 O and 48 In, and one adsorbate on one side, which is 0.56 per nm².", "search": "The learned potential PET-MAD with D3 proposed poses from 80 starts and 24 further moves, and a second search proposed other sites for a product. DFT took a few steps in 13 trials, and went on to relax 5. The search was for the whole molecule, and didn't look for its reactions, whose products may lie much lower. Starts were put in contact, so a barrier may lie between the gas and a structure here.", "known_errors": "Against 25 measured energies of small molecules on bare MgO, TiO₂ and ZnO, r²SCAN+rVV10 passed our check. It missed them by 0.12 eV on average (20% of their mean), always binding too strongly, and changes between like cases by 0.08 eV (23%). The other methods' errors in the energies were 9% in rev-vdW-DF2, 17% in RPBE-D3, 24% in HSE06-D3 and 19% in ωB97M-V. In 76 adsorptions of molecules on silicon and, less often, its oxide and nitride, mostly weak ones, the mean differences from our values corrected to CCSD(T) were 8% (0.05 eV) for r²SCAN+rVV10, 10% for rev-vdW-DF2, 12% for ωB97M-V, 15% for RPBE-D3 and 17% for HSE06-D3. In 70 random cases, two searches that were at least as thorough as this one differed by over 0.05 eV in five (by up to 1.2 eV, or about 50%), and in a sixth only one of them found a minimum with the molecule whole. So a lower structure is missed in a few per cent or more. In 25 cases, 1.3 to 2 times the area moved the energy by 0.02 eV on average (1%), and 0.19 at most. In 27 cases on nine crystalline faces, a slab half as thick again moved it by 0.01 eV on average (1%) and 0.08 at most, but on rutile TiO₂(110) the thickness moved it by up to 0.3 eV (12%).", "doubts": ["Some of these results are doubtful; see the notes after them."], "adsorption_energy_eV": {"r²SCAN+rVV10": -1.21, "rev-vdW-DF2": -0.63, "RPBE-D3": -0.35, "HSE06-D3": -0.96, "ωB97M-V": -1.08}, "agreement": "The 5 functionals agree on the sign. They span 0.86 eV, or 71% of r²SCAN+rVV10's value.", "lower_product_from_another_start": {"about": "So in r²SCAN+rVV10 the whole adsorbate is at best metastable. The barrier to this wasn't calculated and may be high, and other products may lie lower.", "binding": "It is split into O2 (bonded to the surface's In) and O (bonded to the surface's In and O). Within the adsorbate 1 O–O bond opened. Within the slab 1 In–O bond opened.", "energy_from_the_same_zero_eV": {"r²SCAN+rVV10": -1.46, "rev-vdW-DF2": -0.83, "RPBE-D3": -0.58, "HSE06-D3": -1.41, "ωB97M-V": -1.58}}, "log10_of_the_desorption_rate_per_s": {"about": "Only an estimate, which takes the binding energy for the barrier. Its prefactor of 1e16 per second is assumed, and could be off by two or three powers of ten. Each 0.1 eV of error in the energy is about another, and r²SCAN+rVV10 mostly binds too strongly, so the true rate is probably higher, and may lie outside the range. A reaction may come first.", "150 °C": {"r²SCAN+rVV10": 2, "range_over_the_functionals": [2, 12]}, "300 °C": {"r²SCAN+rVV10": 5, "range_over_the_functionals": [5, 13]}}, "in_r²SCAN+rVV10": {"geometry": {"about": "A bond here is a distance within 0.4 Å of the sum of two covalent radii, or 0.3 Å with H.", "binding": "1 of its O is bonded to 1 In of the surface; 1 of its O is bonded to 2 In of the surface.", "bonds_to_the_surface": {"adsorbate O (which had bonds to 1 O) to surface In (which had bonds to 5 O)": {"ang": [2.32, 2.37, 2.42], "bond_index_ICOBI": [0.29, 0.26, 0.24]}}, "height_of_its_lowest_O_over_the_outermost_O_ang": 0.43, "its_most_changed_bonds_free_and_adsorbed_ang": {"O–O": [[1.257, 1.393], [1.257, 1.307]]}, "largest_move_in_the_slab_but_for_H_ang": {"O": 0.21}, "shortest_distance_to_its_periodic_images_ang": 12.46}, "parts_of_the_energy_eV": {"straining_the_slab": 1.18, "straining_the_adsorbate": 0.42, "joining_the_two_in_those_shapes": -2.81}, "rVV10's_term_within_the_whole_eV": -0.23, "bader_charges_e": {"net_on_the_adsorbate's_atoms": -0.77, "at_its_closest_bonds_before_and_after": {"adsorbate O (which had bonds to 1 O)": [-0.12, -0.32], "surface In (which had bonds to 5 O)": [1.89, 1.95]}}, "dipole_of_the_free_adsorbate_debye": 0.65, "shift_of_the_vacuum_level_on_adsorption_eV": 0.11, "moments_muB": {"free_adsorbate": 0.0, "clean_slab": 0.0, "slab_with_the_adsorbate": 2.0, "of_which_on_the_adsorbate_by_hirshfeld": 0.94, "largest_on_an_atom_of_the_slab": {"O": 0.77}}, "vibrations": {"about": "Harmonic and unscaled. The slab is fixed. Modes against the surface are rough, and those under 100 cm⁻¹ aren't listed.", "free_per_cm": [1244, 1152, 749], "adsorbed_per_cm": [1109, 769, 618, 305, 231, 202, 129], "change_of_zero_point_energy_on_adsorption_eV": 0.02}, "other_relaxed_structures": [{"binding": "1 of its O is bonded to 1 In of the surface; 1 of its O is bonded to 1 O of the surface.", "closest_bonds": ["adsorbate O (which had bonds to 1 O) to surface In (which had bonds to 5 O), 2.21 Å", "adsorbate O (which had bonds to 1 O) to surface O (which had bonds to 3 In), 1.58 Å"], "moment_muB": 0.0, "energy_from_the_same_zero_eV": -1.01}, {"binding": "Its O is near enough to the surface's In for a long or partial bond.", "closest_bonds": ["adsorbate O (which had bonds to 1 O) to surface In (which had bonds to 5 O), 2.59 Å"], "moment_muB": 0.0, "energy_from_the_same_zero_eV": -0.81}], "structure": {"about": "In Å, from the slab's nearest atom, with z along the outward normal.", "cell_ang": [[14.324, 0.0, 0.0], [-7.162, 12.405, 0.0], [0.0, 0.0, 25.0]], "adsorbate": ["O 0.61 -0.10 2.24", "O 1.77 -0.55 2.64", "O 2.54 -1.13 1.64"], "nearest_atoms_of_the_slab": ["In 0.00 0.00 0.00", "In 3.90 0.15 0.18", "In 2.19 -3.14 0.33", "O 3.61 -1.86 -0.55", "O 1.84 0.97 -0.31", "O -1.71 -1.06 0.66", "O 0.59 -2.08 -0.59", "O 5.81 -0.75 0.73", "O 3.98 -4.17 0.89", "In 5.49 -2.81 0.33", "O 0.35 -4.01 1.22", "O -1.60 1.55 -0.13", "O 4.09 2.19 0.70"]}}, "orbital_levels_from_the_vacuum_eV": {"about": "A thin slab's edges differ from a thick crystal's, and may be those of either face. An empty level within 1.2 eV of the vacuum is left out.", "r²SCAN+rVV10": {"clean_slab_over_the_whole_zone": {"highest_filled": -6.5, "lowest_empty": -5.09}, "free_adsorbate": {"highest_filled": -8.2, "lowest_empty": -6.0}, "with_the_adsorbate_on_the_mesh": {"highest_filled": -6.62, "lowest_empty": -6.25, "shares_of_those_on_the_adsorbate": [0.0, 0.0]}}, "HSE06": {"clean_slab_over_the_whole_zone": {"highest_filled": -7.18, "lowest_empty": -4.79}, "free_adsorbate": {"highest_filled": -9.38, "lowest_empty": -5.45}, "with_the_adsorbate_on_the_mesh": {"highest_filled": -7.25, "lowest_empty": -5.65, "shares_of_those_on_the_adsorbate": [0.0, 0.0]}}}, "notes_on_the_results": {"doubts": ["In rev-vdW-DF2, the slab with the adsorbate ended with another spin than that in which it was relaxed.", "In r²SCAN+rVV10, the DFT code gave the warning uncompensated_moments for the slab with the adsorbate."]}, "runs_below": "They are those on the slab with its adsorbate, and any that ran out of memory. The references' had like inputs, and are left out with their warnings. The first steps were stopped after six on purpose, which the DFT code can call a failure.", "run_times": ["search for poses with the learned potential PET-MAD-S 1.6.0 and D3 (123 atoms): 660 s on 16 vCPUs (Intel Xeon).", "r²SCAN+rVV10 first steps from several poses in the DFT code, 4 runs (123 atoms): 233 to 489 s each on 8 vCPUs (AMD EPYC).", "r²SCAN+rVV10 relaxation, 7 runs (123 atoms): 56 to 1,281 s each on 8 vCPUs (AMD EPYC).", "relaxations with a learned potential, and not DFT (123 atoms): 17 s on one shared H100.", "r²SCAN+rVV10 forces at displaced structures, for vibrations, in the DFT code, 2 runs (123 atoms): 1,008 to 1,519 s each on 8 vCPUs (AMD EPYC).", "r²SCAN+rVV10 single point, 6 runs (123 atoms): 266 to 1,670 s each on 8 vCPUs (AMD EPYC).", "run in the DFT code that needed more memory, 2 runs: 156 to 251 s each on 8 vCPUs (AMD EPYC, Intel Xeon).", "r²SCAN+rVV10 single point, 2 runs (123 atoms): 285 to 588 s each on 16 vCPUs (AMD EPYC).", "rev-vdW-DF2 and RPBE single points, 2 runs (123 atoms): 826 to 1,164 s each on 8 vCPUs (AMD EPYC).", "HSE06 single point, 2 runs (123 atoms): 46 to 61 s each on one H200.", "ωB97M-V single point, 2 runs (123 atoms): 126 to 186 s each on one H200."]}